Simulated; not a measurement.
{"formula": "BiCu6S6", "space_group": "Cm", "property": "orbital make-up of the electronic states", "method": {"name": "r²SCAN, with Löwdin's projections of the states", "program": "our DFT code", "known_error": "In our tests on 61 crystals, our DFT code and VASP agreed within 0.05 eV on a centre and 1 point on a share nine times in ten, but another choice of orbitals often changes a share by 10 to 60% of itself, and typically moves a centre by 0.1 eV, or by 0.3 for an early metal's d and 0.7 for a metal's p."}, "notes": ["Our DFT code projects the states on free atoms' orbitals, made orthogonal by Löwdin's method, and our own script averages over energy, so counts and shares are approximate.", "A shell's centre is the mean energy of the middle 80% of its filled states, over all its element's atoms, and its marks are the means around their 10% and 90% points. Its count includes its share of the bonds, so a formally empty shell has one too.", "Energies are from the Fermi level, and states are counted down to −12 eV, or −17 for Bi 6s, Bi 6p and S 3p. A shell may have gaps between its marks, so its centre is a mean and needn't be a level. Weight in a distant band can pull a mark far out, and the centre too.", "Densities of states are of both spins, and are converged to about 5%, except beside narrow peaks and in dips. Those at the Fermi level are averaged over about 0.1 eV, so beside a steep edge they take in its tail.", "The rest of the states lies in shells that aren't named, such as most elements' outer s, or in no orbital, as between the atoms. Most metals' empty p shells aren't projected on, so their neighbours' counts and shares take in part of that weight.", "These states are calculated without spin–orbit coupling, which would split Bi 6p."], "values": {"filled_shells": {"Bi 6s": {"electrons_per_atom": 1.9, "centre_eV": -10.1, "lower_mark_eV": -14.1, "upper_mark_eV": -2.4}, "Bi 6p": {"electrons_per_atom": 2.2, "centre_eV": null, "lower_mark_eV": null, "upper_mark_eV": -1.7}, "Cu 3d": {"electrons_per_atom": 9.6, "centre_eV": -2.39, "lower_mark_eV": -4.2, "upper_mark_eV": -1.1}, "S 3p": {"electrons_per_atom": 4.8, "centre_eV": -3.49, "lower_mark_eV": -5.9, "upper_mark_eV": -0.5}}, "states_at_the_fermi_level_per_eV_per_atom": 0.58, "mean_states_per_eV_per_atom_in_ranges_from_the_fermi_level": {"−1.5 to 0 eV": 0.92, "−0.3 to 0 eV": 0.8, "0 to 0.3 eV": 0.45, "0 to 1.5 eV": 0.15}, "shares_at_the_fermi_level_percent": {"S 3p": 53, "Cu 3d": 39, "Bi 6s": 2, "Bi 6p": 1, "the rest": 4}, "states_at_the_fermi_level_per_eV_per_atom_of_its_element": {"Bi 6s": 0.16, "Bi 6p": 0.051, "Cu 3d": 0.5, "S 3p": 0.68}}, "structure": {"cell": {"a": 6.838, "b": 3.739, "c": 18.778, "beta": 91.19}, "sites": [["Bi", "2a", 0, 0, 0], ["Cu", "2a", 0.1221, 0, 0.3505], ["Cu", "2a", 0.3429, 0, 0.4587], ["Cu", "2a", 0.3491, 0, 0.2113], ["Cu", "2a", 0.4572, 0, 0.6847], ["Cu", "2a", 0.6337, 0, 0.5524], ["Cu", "2a", 0.6737, 0, 0.792], ["S", "2a", 0.0247, 0, 0.2409], ["S", "2a", 0.305, 0, 0.5803], ["S", "2a", 0.3318, 0, 0.0885], ["S", "2a", 0.653, 0, 0.4177], ["S", "2a", 0.6678, 0, 0.9109], ["S", "2a", 0.9851, 0, 0.7513]], "relaxed_in": "r²SCAN", "starting_structure": "a calculated one from the Alexandria database"}, "ground_state": {"method": "r²SCAN", "program": "our DFT code", "energy_above_hull_meV_per_atom": 56, "magnetic_order": "none"}, "notes_on_the_results": {"notes": ["Part of Bi 6p lies far down, among the s bands, which pull its lower mark down to −13.0 eV, and can pull its centre too, which comes out at −4.82 eV, so neither is given as a value.", "Within 1.5 eV of the Fermi level the density of states, per eV and atom and averaged over about 0.1 eV, is highest (1.19) at the lower end of that range. Within 1.5 eV of the Fermi level it is lowest (0.000) at the upper end of that range."]}, "run_times": {"this_property": ["Our DFT code, r²SCAN single point with density of states (13 atoms, 363 k-points, 1,600-point k-mesh for the density of states): 1.7 min on 16 vCPUs (AMD EPYC)."]}}